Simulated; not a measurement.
{"formula": "Co5Ir", "space_group": "Amm2", "property": "Mössbauer parameters", "of": {"nucleus": "193Ir"}, "method": {"name": "r²SCAN", "program": "dft", "known_error": "These runs use the DFT code's usual PAW data, as the ground state did."}, "notes": ["The hyperfine field rests on the calculated magnetic order, leaves out its orbital and dipolar parts, which can be as large, and isn't given as a value. It has hardly been tested at this nucleus, and may be several times off.", "Spin–orbit coupling is left out, which can move the gradients at and beside Ir. In our tests it moved some heavy elements' by next to nothing, and Bi's in Bi₂Se₃ by over half.", "The gradients are those of the magnetic state, whose order, uneven filling of the orbitals or slight distortion can give a site a gradient or an asymmetry that the structure's symmetry forbids.", "The remaining notes are on the crystal's structure and ground state.", "r²SCAN can give a metal moments that are too large, or that the real one lacks, and can choose the wrong order."], "structure": {"cell": {"a": 4.085, "b": 2.585, "c": 12.999}, "sites": [["Co", "2a", 0, 0, 0], ["Co", "2a", 0, 0, 0.3243], ["Co", "2a", 0, 0, 0.6624], ["Co", "2b", 0.5, 0, 0.2073], ["Co", "2b", 0.5, 0, 0.5503], ["Ir", "2b", 0.5, 0, 0.8796]], "relaxed_in": "r²SCAN", "starting_structure": "a calculated one from the Alexandria database"}, "values": {"sites": {"Ir": {"isomer_shift_mm_per_s": 1.06, "quadrupole_splitting_mm_per_s": 0.93, "Vzz_1e21_V_per_m2": 5.61, "asymmetry": 0.66, "Vzz_axis": "along c", "contact_hyperfine_field_T": null}}}, "ground_state": {"method": "r²SCAN", "program": "dft", "energy_above_hull_meV_per_atom": null, "magnetic_order": "ferromagnetic"}, "notes_on_the_results": {"notes": ["The parameters are for atoms at rest. Velocities are for the γ ray of 73 keV. The splitting has the sign of eQVzz, for the ground level's tabulated quadrupole moment Q of +751 mb (Stone, IAEA, INDC(NDS)-0833, 2021).", "At Ir, a coarser mesh of k-points changes the quadrupole splitting by 0.04 mm/s.", "At Ir the calculation gives a contact hyperfine field of −80.2 T, counted as positive along the crystal's net spin moment.", "By Löwdin's projections in the DFT code, Ir's d orbitals hold 8.08 electrons, and dxy + dx²−y² − (dxz + dyz)/2 − dz² is −0.06, with z along the axis of Vzz. These counts move charge from anions to cations, so they compare only between sites with like neighbours, and to about 0.03 electron. A positive imbalance makes Vzz more positive, but uneven p orbitals, which aren't counted, often outweigh it.", "The isomer shift is against Ir metal, from the density at the nucleus by a straight line that is fitted to the measured shifts of 7 sites. So few sites make the known error itself unsure, and five of them are complex ions, which we calculated in salts of our own choice.", "The remaining notes are on the crystal's structure and ground state.", "We don't give the energy above the hull, which is in doubt."]}, "run_times": {"this_property": ["r²SCAN single point with electric field gradients (6 atoms, 6,000 k-points, spin-polarised): 2.6 min on 16 vCPUs (Intel Xeon).", "r²SCAN single point with electric field gradients on a coarser k-mesh as a check (6 atoms, 2,880 k-points, spin-polarised): 3.4 min on 4 vCPUs (Intel Xeon).", "r²SCAN single point (6 atoms, 1,260 k-points, spin-polarised): 2.7 min on 4 vCPUs (AMD EPYC).", "Together these used 66 vCPU-minutes."]}}